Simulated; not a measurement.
{"material": "amorphous SiO₂/largely crystalline HfO₂ with an oxide layer of 75% Ga and 25% Nd", "family": "dipole layers between amorphous silica and largely crystalline hafnia", "design": {"dopant": "Ga", "codopant": "Nd", "share": 25}, "added_cations_1e14_per_cm2": {"Ga": 5.44, "Nd": 1.81}, "method": "Learned potentials made this structure. NEP89 quenched the two films, and PET-MAD relaxed them, and then, with every mass set to 25 u, melted the middle of the stack at 5000 K, held it at 3200 K for 4.5 ps, cooled it to 1400 K in 9 ps and then to 100 K, and relaxed it. r²SCAN in our DFT code at 500 eV (PAW, Γ point, dipole correction) then relaxed it for up to 12 steps, towards 0.12 eV/Å. Atoms tagged 0 stayed where the potentials put them, and those tagged 2 moved as one body. The undoped stacks' and crystalline oxides' values were calculated beforehand in our DFT code, with the same PAW files. A threshold shift is the vacuum step of a blank, which is the same stack with a layer of HfO₂, less this stack's. The learned potential is poor for open 4f shells, so it melted La in place of Nd, and only the DFT relaxation tells the two apart. There Nd is trivalent, with its 4f electrons held in the core, so their levels are left out of the gap.", "check_against_measurements": "This method missed its check: for six elements, differences between mean shifts were 0.32 V off, where 0.25 was allowed and predicting no change gives 0.44. That supports a large change's direction, and not its size. The other quantities are unchecked. No measured shift was compared for Ga. No measured shift was compared for Nd.", "limits": "There is no silicon channel, gate metal or fixed charge, and the layer was put at the interface by hand. The potentials have no explicit long-range electrostatics. PET-MAD's energies favour large dipoles more than r²SCAN's do, so it probably exaggerates differences between layers. The slab's free faces can set its gap. The melt's height is fixed by an assumed volume for each oxide, which the added thickness mostly repeats.", "note": "This is one small glass. Its step scatters from glass to glass by 0.6 to 1.2 V, depending on the layer, so only the mean of many is a prediction. A state's shares are as our DFT code divides it among the atoms, and another division would give other shares.", "caution": "Some of these results are doubtful; see the notes after them.", "zero_of_the_shifts": "The blank only adds HfO₂ to HfO₂, which should shift nothing, yet its vacuum step lies 0.26 ± 0.05 V from that of the stack with no layer, for an unknown cause. So the zero of these shifts is unsure by about that much, and those from the blank were mostly more negative than the measured ones. This layer's mean shift is negative from the blank and positive from the stack with no layer, so the calculation doesn't show which way it moves a threshold.", "threshold_shift_of_all_cells_V": {"mean": -0.177, "standard_error": 0.075, "cells": 128, "mean_from_the_stack_with_no_layer": 0.088}, "r2SCAN": {"vacuum_step_hafnia_less_silica_eV": -1.732, "slab_gap_eV": 4.049, "highest_filled_state_shares": {"O": 0.96, "Si": 0.01, "Hf": 0.01, "Ga": 0.02, "Nd": 0.0}, "lowest_empty_state_shares": {"O": 0.54, "Si": 0.02, "Hf": 0.24, "Ga": 0.19, "Nd": 0.02}, "threshold_shift_V": 0.336, "largest_force_left_eV_per_angstrom": 0.108, "dopants": {"Ga": {"effective_coordination_number": 3.94, "oxygen_bond_angstrom": 1.857, "share_of_its_oxygens_on_Si": 0.37, "share_of_its_oxygens_on_Hf": 0.63}, "Nd": {"effective_coordination_number": 6.23, "oxygen_bond_angstrom": 2.432, "share_of_its_oxygens_on_Si": 0.09, "share_of_its_oxygens_on_Hf": 0.91}}, "Si_O_Si_bridges": 43, "oxygens_on_one_Si": 10, "O_O_bonds": 0}, "structure_from_the_learned_potentials": {"cell_angstrom": [10.5, 10.5, 29.0], "elements": "O O Si O Si O O O O O Si Si O O O O O O O Si O O Si O O O O O Si O O O O Si O Si O Si O O Si O O O Si O O O Si O Si Si Si Si Si O O O O O O O O O Si Si Si Si O Si O Si O O O Hf O O O O O O O Hf Hf O O O O O Hf Hf O O O O O O Hf Hf O O Hf O Hf O O Hf Hf O Hf Hf O O Hf O Hf O O Hf O O O O O O Hf O Hf O O Hf O O O Hf O Hf Hf O O Hf Hf O Ga O Ga Ga Ga O Nd O O O O Ga O O O O O Nd Ga O", "tags": "11101100100001111100010011001010101110101001101101000000001100000111111121221212111222211121221111211111122112211222122221212222112211121122211211111111111111111111", "positions_angstrom": [[5.893, 5.413, 11.941], [10.007, 4.68, 9.36], [1.424, 0.734, 9.448], [2.556, 7.418, 8.795], [2.747, 2.471, 11.84], [8.975, 2.298, 13.377], [2.048, 0.667, 7.968], [3.734, 3.728, 6.034], [1.404, 9.646, 9.91], [0.396, 8.59, 7.75], [4.088, 7.032, 8.444], [5.14, 9.681, 6.915], [4.251, 5.845, 7.357], [4.146, 3.344, 11.929], [6.591, 2.816, 12.433], [6.658, 6.334, 16.086], [0.091, 7.298, 9.877], [10.394, 5.552, 11.696], [7.866, 5.01, 7.645], [4.957, 4.532, 6.719], [5.914, 10.472, 8.117], [8.296, 10.478, 9.268], [1.022, 4.642, 8.608], [4.654, 8.32, 7.654], [8.616, 2.14, 10.846], [6.409, 9.166, 10.4], [7.579, 8.41, 7.946], [7.849, 2.363, 8.384], [9.127, 2.948, 14.833], [9.134, 9.117, 5.873], [1.567, 3.554, 12.078], [1.551, 3.405, 7.696], [6.879, 4.307, 9.959], [1.189, 8.236, 9.098], [7.458, 0.343, 12.325], [9.647, 6.012, 10.305], [2.564, 5.154, 14.839], [7.139, 3.821, 8.464], [2.392, 6.096, 12.381], [9.204, 5.132, 5.502], [1.456, 5.077, 11.54], [6.347, 9.361, 5.84], [3.873, 10.435, 6.242], [1.949, 4.978, 9.921], [6.494, 9.56, 11.985], [7.524, 7.031, 5.759], [3.923, 7.609, 16.57], [10.444, 1.402, 9.234], [2.306, 0.413, 6.384], [2.354, 1.632, 10.462], [7.704, 5.474, 6.097], [7.001, 9.549, 8.94], [0.225, 5.644, 5.89], [2.143, 3.384, 6.154], [7.676, 8.526, 6.32], [5.615, 3.677, 7.935], [6.231, 4.824, 5.69], [2.024, 1.841, 5.651], [5.255, 6.577, 9.616], [0.165, 3.009, 15.324], [0.423, 7.21, 5.434], [0.58, 5.734, 7.484], [1.295, 9.807, 5.718], [1.266, 4.502, 5.325], [0.193, 8.676, 6.158], [2.787, 6.483, 13.939], [6.483, 5.797, 10.47], [8.826, 1.488, 9.392], [8.052, 6.427, 10.45], [7.89, 1.904, 12.242], [7.626, 8.279, 19.365], [5.487, 3.991, 12.646], [9.12, 6.757, 21.84], [0.201, 5.384, 16.603], [7.37, 9.51, 23.614], [5.623, 8.221, 23.234], [1.908, 7.796, 14.459], [2.125, 4.237, 21.65], [2.25, 5.246, 17.816], [3.874, 1.827, 23.673], [0.171, 5.343, 19.814], [4.245, 2.477, 19.011], [9.269, 7.25, 14.741], [9.127, 2.978, 23.238], [0.372, 0.393, 22.14], [5.628, 4.229, 21.654], [0.376, 1.827, 23.667], [0.155, 8.297, 19.501], [0.441, 0.282, 19.955], [10.361, 2.816, 18.651], [9.121, 8.222, 23.233], [9.118, 9.602, 19.561], [3.868, 9.511, 23.608], [7.372, 7.07, 23.661], [3.9, 10.247, 19.997], [3.904, 0.082, 15.435], [3.984, 5.248, 20.008], [5.406, 7.624, 18.762], [7.372, 5.638, 22.134], [7.408, 0.203, 16.41], [7.367, 0.166, 20.105], [8.329, 4.388, 14.969], [5.814, 9.505, 19.516], [2.472, 10.412, 17.707], [2.005, 9.485, 19.545], [3.869, 7.072, 23.66], [3.872, 4.267, 23.606], [4.107, 1.428, 17.257], [6.449, 4.178, 16.01], [0.368, 9.512, 23.605], [3.871, 5.64, 22.134], [7.191, 6.59, 18.284], [7.297, 5.463, 19.958], [7.376, 1.825, 23.675], [3.873, 0.393, 22.146], [0.374, 4.268, 23.602], [3.882, 6.363, 18.275], [5.626, 9.48, 21.656], [2.123, 6.76, 21.836], [5.627, 2.975, 23.241], [2.125, 1.507, 21.852], [8.816, 10.464, 17.739], [5.622, 6.754, 21.844], [9.043, 7.016, 17.592], [2.12, 9.483, 21.65], [9.125, 4.232, 21.651], [2.125, 2.979, 23.236], [5.625, 1.504, 21.859], [2.562, 9.065, 16.03], [7.33, 2.846, 19.585], [9.123, 1.508, 21.854], [7.374, 0.39, 22.147], [0.872, 8.221, 16.86], [5.494, 4.22, 14.266], [5.453, 4.925, 17.829], [2.121, 8.224, 23.23], [1.05, 10.167, 15.205], [5.636, 3.818, 19.599], [0.371, 5.642, 22.128], [7.377, 4.266, 23.609], [9.116, 9.483, 21.654], [8.922, 3.977, 19.342], [0.587, 6.688, 18.246], [0.373, 7.072, 23.656], [7.883, 8.441, 14.343], [5.015, 9.938, 12.532], [4.008, 0.332, 13.653], [10.461, 8.628, 15.245], [1.594, 4.252, 16.058], [8.061, 4.644, 17.558], [1.983, 3.512, 19.392], [4.337, 7.007, 13.949], [8.862, 9.809, 15.15], [7.156, 8.294, 12.731], [6.462, 8.98, 15.471], [5.341, 7.466, 15.371], [5.76, 0.044, 17.743], [5.624, 2.375, 16.421], [2.482, 7.617, 18.964], [8.294, 1.971, 15.88], [2.775, 1.421, 13.062], [0.328, 1.184, 16.868], [9.04, 5.853, 16.031], [2.411, 2.642, 16.88]]}, "structure_after_r2SCAN": {"cell_angstrom": [10.5, 10.5, 29.0], "elements": "O O Si O Si O O O O O Si Si O O O O O O O Si O O Si O O O O O Si O O O O Si O Si O Si O O Si O O O Si O O O Si O Si Si Si Si Si O O O O O O O O O Si Si Si Si O Si O Si O O O Hf O O O O O O O Hf Hf O O O O O Hf Hf O O O O O O Hf Hf O O Hf O Hf O O Hf Hf O Hf Hf O O Hf O Hf O O Hf O O O O O O Hf O Hf O O Hf O O O Hf O Hf Hf O O Hf Hf O Ga O Ga Ga Ga O Nd O O O O Ga O O O O O Nd Ga O", "tags": "11101100100001111100010011001010101110101001101101000000001100000111111121221212111222211121221111211111122112211222122221212222112211121122211211111111111111111111", "positions_angstrom": [[5.841, 5.298, 11.95], [10.0, 4.68, 9.356], [1.396, 0.71, 9.431], [2.556, 7.418, 8.795], [2.632, 2.413, 11.831], [8.788, 2.068, 13.365], [2.048, 0.667, 7.968], [3.734, 3.728, 6.034], [1.388, 9.635, 9.917], [0.396, 8.59, 7.75], [4.088, 7.032, 8.444], [5.14, 9.681, 6.915], [4.251, 5.845, 7.357], [4.014, 3.291, 11.886], [6.463, 2.697, 12.286], [6.444, 6.008, 16.051], [0.079, 7.292, 9.87], [10.355, 5.54, 11.686], [7.866, 5.01, 7.645], [4.957, 4.532, 6.719], [5.914, 10.472, 8.117], [8.283, 10.458, 9.302], [1.022, 4.642, 8.608], [4.654, 8.32, 7.654], [8.583, 2.066, 10.852], [6.28, 9.111, 10.31], [7.579, 8.41, 7.946], [7.849, 2.363, 8.384], [8.845, 2.789, 14.78], [9.134, 9.117, 5.873], [1.404, 3.451, 12.018], [1.551, 3.405, 7.696], [6.889, 4.288, 9.961], [1.189, 8.236, 9.098], [7.255, 0.225, 12.236], [9.621, 6.014, 10.297], [2.395, 4.843, 14.766], [7.139, 3.821, 8.464], [2.392, 5.908, 12.322], [9.204, 5.132, 5.502], [1.381, 4.98, 11.496], [6.347, 9.361, 5.84], [3.873, 10.435, 6.242], [1.942, 4.939, 9.913], [6.24, 9.497, 11.882], [7.524, 7.031, 5.759], [3.642, 7.309, 16.509], [10.425, 1.385, 9.208], [2.306, 0.413, 6.384], [2.323, 1.579, 10.449], [7.704, 5.474, 6.097], [7.001, 9.549, 8.94], [0.225, 5.644, 5.89], [2.143, 3.384, 6.154], [7.676, 8.526, 6.32], [5.615, 3.677, 7.935], [6.231, 4.824, 5.69], [2.024, 1.841, 5.651], [5.238, 6.544, 9.631], [-0.148, 2.738, 15.356], [0.423, 7.21, 5.434], [0.58, 5.734, 7.484], [1.295, 9.807, 5.718], [1.266, 4.502, 5.325], [0.193, 8.676, 6.158], [2.712, 6.184, 13.897], [6.451, 5.757, 10.498], [8.812, 1.473, 9.383], [8.02, 6.412, 10.477], [7.745, 1.766, 12.17], [7.238, 7.904, 19.14], [5.382, 3.862, 12.599], [8.683, 6.26, 21.69], [-0.106, 5.262, 16.267], [6.933, 9.013, 23.464], [5.186, 7.724, 23.084], [1.833, 7.491, 14.367], [1.688, 3.74, 21.5], [1.834, 4.846, 17.641], [3.437, 1.33, 23.522], [-0.241, 4.932, 19.634], [3.803, 2.084, 18.912], [8.896, 7.252, 14.602], [8.689, 2.482, 23.088], [-0.065, -0.104, 21.99], [5.191, 3.732, 21.503], [-0.061, 1.33, 23.517], [-0.277, 7.902, 19.344], [0.013, -0.147, 19.82], [10.036, 2.4, 18.558], [8.684, 7.725, 23.082], [8.692, 9.257, 19.39], [3.43, 9.015, 23.458], [6.934, 6.573, 23.51], [3.466, 9.78, 19.873], [3.537, -0.26, 15.328], [3.543, 4.807, 19.832], [5.027, 7.113, 18.724], [6.935, 5.141, 21.984], [6.887, 0.113, 16.413], [6.917, -0.285, 19.972], [8.098, 4.245, 14.818], [5.383, 9.028, 19.389], [2.066, 10.116, 17.614], [1.567, 9.063, 19.39], [3.432, 6.575, 23.51], [3.435, 3.77, 23.456], [3.666, 1.039, 17.167], [6.279, 3.7, 15.977], [-0.069, 9.016, 23.454], [3.433, 5.144, 21.984], [6.858, 6.157, 18.177], [6.886, 4.989, 19.844], [6.939, 1.328, 23.525], [3.436, -0.104, 21.996], [-0.063, 3.771, 23.451], [3.506, 5.951, 18.106], [5.189, 8.983, 21.505], [1.686, 6.263, 21.686], [5.189, 2.479, 23.09], [1.688, 1.011, 21.702], [8.392, 10.329, 17.667], [5.185, 6.257, 21.694], [8.684, 6.674, 17.44], [1.682, 8.986, 21.5], [8.687, 3.736, 21.5], [1.688, 2.482, 23.086], [5.188, 1.008, 21.709], [2.21, 8.701, 15.891], [6.907, 2.383, 19.361], [8.686, 1.011, 21.704], [6.937, -0.106, 21.997], [0.455, 8.017, 16.762], [5.354, 3.892, 14.237], [5.1, 4.483, 17.659], [1.684, 7.727, 23.079], [0.737, 9.912, 15.063], [5.246, 3.39, 19.452], [-0.066, 5.146, 21.978], [6.94, 3.769, 23.458], [8.679, 8.986, 21.504], [8.544, 3.501, 19.237], [0.168, 6.322, 18.084], [-0.064, 6.575, 23.506], [7.515, 8.46, 14.243], [4.75, 9.908, 12.368], [3.693, 0.115, 13.575], [9.97, 8.608, 15.266], [1.261, 4.003, 15.904], [7.768, 4.247, 17.511], [1.623, 3.181, 19.218], [4.274, 6.635, 13.933], [8.456, 9.827, 15.11], [6.804, 8.204, 12.652], [6.139, 8.785, 15.465], [5.14, 7.183, 15.394], [5.293, -0.372, 17.683], [5.376, 1.823, 16.349], [2.075, 7.204, 18.766], [7.806, 1.973, 15.788], [2.614, 1.398, 13.084], [0.005, 0.884, 16.791], [8.702, 5.77, 15.753], [2.056, 2.285, 16.774]]}, "notes_on_the_results": {"known_limit": "Where our DFT code holds a lanthanide's 4f shell in the core, it uses pslibrary's PAW files with an added f projector. That projector was set by agreement with VASP, so a repeat in VASP isn't wholly independent. "}, "run_times": ["melt and quench of 2 cells with the learned potential PET-MAD, 64 runs (164 atoms): 2,640 to 5,559 s each on 4 vCPUs (AMD EPYC, Intel Xeon).", "r²SCAN relaxation in our DFT code, 128 runs (164 atoms): 117 to 1,167 s each on 16 vCPUs (AMD EPYC, Intel Xeon).", "HSE06 single point in our DFT code, 4 runs (164 atoms): 481 to 775 s each on 16 vCPUs (AMD EPYC, Intel Xeon)."]}